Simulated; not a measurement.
{"formula": "Mg2InSbN4", "space_group": "Pmn2_1", "property": "point defect", "of": {"defect": "Pm on In's site"}, "method": {"name": "r²SCAN supercell at one k-point, searched from several starting structures in PBEsol, corrected for its size, and set against HSE06's band edges, with the 4f electrons of Pm held in the core, as many as Pm³⁺ has", "program": "VASP 6.6.1, with our DFT code for the band edges and the permittivity, and pydefect 0.10.1 for the correction", "known_error": "This sort of defect wasn't checked systematically, but donors' levels deeper than 0.1 eV were 0.4 eV from measured ones on average, and anion vacancies' 0.6 eV; any level at which the 4f shell of Pm gains or loses an electron is missing, and so is any charge that needs one, and localised holes were up to 0.8 eV too deep; formation energies were 0.5 eV off for Schottky and Frenkel pairs, nearly all in halides, and a like calculation of neutral oxygen vacancies was 0.8 eV off."}, "notes": ["Charges from +2 to −2 were calculated, in a supercell of 64 atoms whose images lie 10.6 Å apart. There, at one mean-value k-point, away from Γ, VASP relaxed 15 defect structures with PBEsol, and then, with r²SCAN, the best at each charge that the defect held. A relaxation stops, often at its first step in the second functional, once it is predicted to gain under 4 meV more in the first or 8 meV in the second, and that gain is counted. One that runs out of steps may have up to 50 meV left. The size correction (after Kumagai and Oba) uses a static permittivity of 8.4 to 10.4 by axis.", "The 4f electrons of Pm are held in the core, so any band edge, level or trapping that they would bring is left out.", "The remaining notes are on the crystal's structure and ground state.", "The gap in r²SCAN is typically 20 to 30% too narrow, by our tests."], "caution": "Some of these results are doubtful; see the notes after them.", "structure": {"cell": {"a": 6.831, "b": 5.943, "c": 5.486}, "sites": [["Mg", "4b", 0.2492, 0.167, 0], ["In", "2a", 0, 0.3351, 0.4989], ["Sb", "2a", 0, 0.6701, 0.9952], ["N", "2a", 0, 0.349, 0.1022], ["N", "2a", 0, 0.6779, 0.632], ["N", "4b", 0.2355, 0.8337, 0.1177]], "relaxed_in": "r²SCAN", "starting_structure": "a calculated one from the Alexandria database"}, "values": {"host_band_gap_eV": 2.24, "stable_charges": [1, 0], "transition_levels": [{"charges": "+1/0", "above_valence_band_eV": 0.17, "below_conduction_band_eV": 2.07}], "formation_energy_with_fermi_level_at_valence_band_top_eV": {"+1": 0.18, "0": 0.35}, "formation_energy_with_fermi_level_in_mid_gap_eV": 0.35, "growth_for_these_energies": {"chemical_potentials_from_elements_at_0_K_eV": {"Pm": -3.34, "In": -0.39}, "in_equilibrium_with": ["solid InSb from the Materials Project", "solid Mg₃N₂ from the Materials Project", "solid PmN from the Materials Project", "solid Mg₂SbN₃ from the Materials Project"]}, "unpaired_electrons_outside_4f_shells": {"+1": 1, "0": 0}}, "ground_state": {"method": "r²SCAN", "program": "our DFT code", "energy_above_hull_meV_per_atom": 7, "magnetic_order": "none"}, "notes_on_the_results": {"notes": ["Aligned by the mean electrostatic potential, HSE06's valence-band top lies 0.54 eV below r²SCAN's, and its conduction-band bottom 0.16 eV above r²SCAN's, whose gap is 1.55 eV with the supercell's settings. These values leave out spin–orbit coupling, which hardly changes the ground state's gap. Unless it is said below, a deep level stays put while those edges move, so its depth changes by that edge's shift.", "At the level (+1/0) the hole is localised on and around one N (one with 2 Mg, 1 Pm and 1 Sb neighbours). Its energy is taken from the orbital that it empties, in the distorted cell with that orbital filled, since r²SCAN would spread it out, and moves with the valence-band top from r²SCAN to HSE06. In our tests holes that spread this far over their neighbours came out 0.2 to 0.3 eV too deep in a cell of the usual size.", "At a charge of 0, it has 4 N at 2.32 to 2.35 Å, where In had 4 N at 2.17 Å. At a charge of +1 the defect has the localised hole. 32% of its orbital is on one N, with 21% on another N and 18% on one Pm nearby. The first N's bond to Sb, of 1.97 Å, lengthens by 0.03 Å, its 2 bonds to Mg, of 2.07 Å, lengthen by 0.05 Å, and its bond to Pm, of 2.32 Å, shortens by 0.03 Å.", "By these energies the crystal can't form from N₂ at 1000 K and 1 bar (−1.03 eV for N), so, of the growths that its competing phases allow, the one that needs the least of that gas is taken, whether or not it is the best. These energies put the crystal 1 meV per atom above its competing phases of other formulas, which is within the functional's error, so it is taken as level with them, which narrows the chemical potentials' range or fixes them.", "The following capture's numbers are only for information, and aren't settled, since the carrier is loosely trapped, and in GaN such a one's emission came out 0.8 eV too low. At a charge of +1 the defect can capture an electron from the conduction-band bottom, which frees 2.07 eV. The atoms then move, by 2.3 amu^½ Å in mass-weighted distance, and give 0.38 eV to phonons, so the emission peaks at 1.69 eV. Of that relaxation, 0.14 eV is the correction for the cell's size, mostly for the ions' polarisation beyond it. The motion and its forces are only those within the cell. By the forces that set off that motion, the phonons' mean energy is 49 meV, and so the Huang–Rhys factor is 7.8. That makes the band 0.32 eV wide at half its height in the cold, and 0.37 eV at 300 K. The two states' parabolas cross 1.9 eV up, which is the classical barrier to capture without light. Any error in HSE06's gap passes into these energies.", "At a charge of +1 the hole is no deeper than so loose a carrier can come out too deep, so it may not be localised at all. An electron that might trap itself beside it wasn't sought. Only the nearest neighbours are listed, so longer bonds may be left out."]}, "run_times": {"this_property": ["Our DFT code, r²SCAN single point (16 atoms, 48 k-points): 11 s on 4 vCPUs (AMD EPYC).", "Our DFT code, HSE06 single point (16 atoms, 54 k-points): 61 s on 16 vCPUs (AMD EPYC).", "Our DFT code, r²SCAN single point with band energies (16 atoms, 108 k-points, bands at 4 k-points): 18 s on 4 vCPUs (AMD EPYC).", "Our DFT code, r²SCAN DFPT Γ-point phonons, permittivity and Born charges with their ground state (16 atoms, 72 k-points, 336-point k-mesh for the density and further k-points of its own for the field's response): 2.9 min on 16 vCPUs (AMD EPYC).", "pydefect, finite-size charge corrections, 18 runs: 2 to 5 s each on 4 vCPUs, summing to 50 s.", "Its runs, timed or not, include those on the perfect crystal, and any on an element, but not those behind its hull of competing phases."]}}